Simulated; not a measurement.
{"formula": "CdSiAs2", "space_group": "P-4m2", "property": "relaxed structure and formation energy", "method": {"name": "r²SCAN", "program": "dft", "known_error": "On compounds other than oxides and halides in our tests, it missed measured formation enthalpies by 0.06 eV per atom and volumes by 1.6% on average. Its competing phases and elements may have used any of our builds. Put on one zero, their energies agreed within 0.13 meV per atom in nine of ten, but about one magnetic run in fifty ended in another state."}, "notes": ["A learned potential took the relaxation's first steps, and DFT finished it. No distortion of lower symmetry was looked for, except any that an order of spins or orbitals brings, so the crystal may be unstable against one.", "The hull is built from a list of measured and predicted phases of these elements, in the same method. Most of those were relaxed by a learned potential and then loosely by DFT, which in a few left the potential's cell as it was.", "The formation energy is relative to hcp Cd, diamond Si and black As (not its usual form)."], "caution": "Some of these results are doubtful; see the notes after them.", "values": {"formation_energy_eV_per_atom": -0.106, "energy_above_hull_meV_per_atom": 98, "cohesive_energy_eV_per_atom": 2.98, "band_gap_eV": 0.0, "states_at_fermi_level_per_eV_per_atom": 0.012, "unenhanced_sommerfeld_coefficient_mJ_per_K2_per_mol_of_atoms": 0.03, "density_g_per_cm3": 5.02, "volume_Å3_per_atom": 24.02, "magnetic_order": "none", "dimensions_of_bonding": 3, "is_polar": false, "nearest_neighbours_Å": {"Si–As": 2.4, "Cd–As": 2.61}, "neighbours": {"Cd": "4 As at 2.61 Å [CdAs₄ tetrahedron, angles 98 to 115°]", "Si": "4 As at 2.40 Å [SiAs₄ tetrahedron]", "As": "2 Si at 2.40 Å and 2 Cd at 2.61 Å"}, "shortest_distances_of_other_pairs_Å": {"Cd–Cd": 3.95, "Si–Si": 3.95}, "lowest_mixture_of_other_formulas": [{"formula": "SiAs", "space_group": "Cmc2_1", "share_of_atoms": 0.4, "formation_energy_eV_per_atom": -0.124, "structure_is_by_analogy": true}, {"formula": "Cd2SiAs4", "space_group": "Pnma", "share_of_atoms": 0.35, "formation_energy_eV_per_atom": -0.174, "structure_is_by_analogy": true}, {"formula": "Cd3As2", "space_group": "I4_1/acd", "share_of_atoms": 0.25, "formation_energy_eV_per_atom": -0.182, "structure_is_from": "the Materials Project"}], "energy_above_that_mixture_meV_per_atom": 50}, "measured": ["Measured on CdSiAs2 (I-42d): band gap 1.55 eV.", "Measured on CdSiAs2 (I-42d): band gap 1.6 eV.", "Measured on CdSiAs2 (chalcopyrite, I-42d): density 5.12 g/cm³ (X-ray density, X-ray diffraction).", "Measured on CdSiAs2 (chalcopyrite, I-42d): density 5.12 g/cm³ (from lattice constants).", "Measured on CdSiAs2 (I-42d): formation enthalpy -74.5 kJ/mol."], "structure": {"cell": {"a": 3.954, "c": 6.145}, "sites": [["Cd", "1a", 0, 0, 0], ["Si", "1c", 0.5, 0.5, 0.5], ["As", "2g", 0, 0.5, 0.2777]], "relaxed_in": "r²SCAN", "before_relaxation": {"source": "a calculated one from the Alexandria database", "space_group": "P-4m2", "cell": {"a": 4.016, "c": 6.188}, "sites": [["Cd", "1a", 0, 0, 0], ["Si", "1c", 0.5, 0.5, 0.5], ["As", "2g", 0, 0.5, 0.2768]]}}, "notes_on_the_results": {"notes": ["The states at the Fermi level are averaged over about 0.1 eV. The mesh of k-points doesn't resolve so few, so they and the Sommerfeld coefficient are only rough.", "Through its 4 As, Cd shares corners with 4 Cd (Cd–As–Cd 98°) and 8 Si. Through its 4 As, Si shares corners with 8 Cd and 4 Si (Si–As–Si 111°).", "The crystal lies 98 meV per atom above another structure of this formula, one from the Materials Project in space group I-42d. That structure has a formation energy of −0.204 eV per atom and 23.9 Å³ per atom, and is listed with 8 atoms in its primitive cell. On its own mesh of k-points, that structure's gap is 1.1 eV in r²SCAN. The Materials Project or the COD lists a sample in that space group.", "No moments survive from a start with parallel spins.", "Any gap is under 0.05 eV, as the valence and conduction bands touch or nearly do.", "Its bands, in r²SCAN, touch or overlap only slightly, and that functional can close a real gap."]}, "run_times": {"relaxation_and_ground_state": ["The learned potential PET-MAD, first guess at the structure, which DFT may not use (4 atoms): 12 s on 4 vCPUs (AMD EPYC).", "r²SCAN single point, 3 runs (4 atoms): from 5 s (96 k-points, spin-polarised) to 13 s (384 k-points, spin-polarised, light settings) on 4 vCPUs (AMD EPYC), summing to 26 s.", "r²SCAN relaxation (4 atoms, 384 k-points, 5 steps): 9 s on 4 vCPUs (AMD EPYC).", "r²SCAN relaxation (4 atoms, 2,268 k-points, 4 steps): 14 s on 16 vCPUs (AMD EPYC).", "r²SCAN single point with band energies, 3 runs (4 atoms, 490 k-points): from 7 s (bands at 3 k-points) to 11 s (bands at 209 k-points) on 4 vCPUs (AMD EPYC), summing to 25 s.", "r²SCAN single point with band energies (4 atoms, 490 k-points, bands at 655 k-points): 9 s on 16 vCPUs (AMD EPYC).", "Together these used 11 vCPU-minutes."]}}